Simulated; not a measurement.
{"formula": "Sm2Sn2O7", "space_group": "Fd-3m", "property": "dielectric response", "method": {"name": "r²SCAN perturbation theory, at 0 K", "program": "our DFT code", "known_error": "In our tests against measurements, in r²SCAN, electronic permittivities of main-group and closed-shell compounds were typically 4% too high (65 crystals), and static ones under 20 were 4% off (85, mostly measured at room temperature); in oxides with 4f in the core, three electronic ones were within 7% and four static ones under 30 were 1 to 22% off."}, "notes": ["The indices and the reflectance, at normal incidence, hold well below the gap and above the vibrations, and the polarisability is by Clausius and Mossotti's relation.", "Tensors have x along a and y in the plane of a and b, and a Born tensor is that of the atom at its site's listed position, with a row for each direction of the field. An element's sites are numbered in the structure's order.", "The listed frequencies are harmonic, at Γ and transverse, with each degenerate set given once. Stability away from Γ wasn't calculated.", "The values leave out spin–orbit coupling.", "The remaining notes are on the crystal's structure and ground state.", "Sm is calculated as trivalent, with its 4f electrons held in the core, so their moment and levels are left out. Its PAW file is pslibrary's, regenerated with an added f projector that was set by agreement with VASP.", "Sm's empty 4f level may really lie below the conduction band, and narrow the gap.", "The gap in r²SCAN is usually too narrow, unless a real 4f level lies inside it.", "The ground state's values with spin–orbit coupling are our DFT code's without it, plus the changes that VASP finds in r²SCAN, since our DFT code can't add it with our PAW files that hold 4f electrons in the core."], "values": {"static_permittivity": 17.5, "electronic_permittivity": 4.11, "ionic_permittivity": 13.3, "refractive_index": 2.03, "principal_refractive_indices": [2.028, 2.028, 2.028], "birefringence": 0.0, "reflectance_below_the_gap": 0.115, "electronic_polarisability_Å3_per_formula_unit": 17.7, "static_permittivity_tensor": [[17.5, 0, 0], [0, 17.5, 0], [0, 0, 17.5]], "electronic_permittivity_tensor": [[4.11, 0, 0], [0, 4.11, 0], [0, 0, 4.11]], "born_charges_e": [{"site": "Sm", "mean": 4.02, "tensor": [[4.02, 0.12, 0.12], [0.12, 4.02, 0.12], [0.12, 0.12, 4.02]]}, {"site": "Sn", "mean": 4.16, "tensor": [[4.16, -0.22, -0.22], [-0.22, 4.16, -0.22], [-0.22, -0.22, 4.16]]}, {"site": "O1", "mean": -2.74}, {"site": "O2", "mean": -2.27, "tensor": [[-2.19, 0, 0], [0, -2.31, -0.3], [0, -0.3, -2.31]]}], "infrared_active_frequencies_cm-1": [105, 139, 207, 311, 354, 419, 602], "permittivity_that_each_adds": [3.22, 1.18, 3.76, 0.2, 4.36, 0.12, 0.51], "other_optical_frequencies_cm-1": [64, 100, 161, 183, 249, 250, 274, 293, 310, 349, 399, 417, 457, 492, 535, 543, 682, 725], "highest_polar_longitudinal_frequency_cm-1": 680}, "structure": {"origin_choice": 2, "cell": {"a": 10.526}, "sites": [["Sm", "16c", 0, 0, 0], ["Sn", "16d", 0.5, 0.5, 0.5], ["O", "8a", 0.125, 0.125, 0.125], ["O", "48f", 0.4154, 0.125, 0.125]], "relaxed_in": "r²SCAN", "starting_structure": "a calculated one from the Materials Project"}, "ground_state": {"method": "r²SCAN", "program": "our DFT code", "energy_above_hull_meV_per_atom": 0, "magnetic_order_without_4f_moments": "none"}, "notes_on_the_results": {"notes": ["Of the 13.3 that the ions add to the mean permittivity, 4.36 comes from the vibration at 354 cm⁻¹ (kinetic energy 72% O and 21% Sn), 3.76 from that at 207 cm⁻¹ (63% Sn and 32% O) and 3.22 from that at 105 cm⁻¹ (46% Sn and 44% Sm). The polar vibrations' mean frequency, weighted by what each adds and taken over inverse squares, is 167 cm⁻¹.", "The lowest optical vibration's kinetic energy is 99% Sm, and the highest one's 100% O.", "The structure's symmetry forbids piezoelectricity."]}, "run_times": {"this_property": ["Our DFT code, r²SCAN DFPT Γ-point phonons, permittivity and Born charges with their ground state (22 atoms, 3×3×3 k-mesh, 4×4×4 k-mesh for the field's response in a reduced basis): 3.5 min on 16 vCPUs (AMD EPYC)."]}}